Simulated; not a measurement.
{"material": "anatase TiO₂ with 3 B for Ti and 1 interstitial B in 16 formula units, in the lowest arrangement found, stress-free", "wanted": "its permittivity, soft modes and gap, as a capacitor's dielectric", "series": ["anatase TiO₂ with 3 M for Ti and 1 interstitial M in 16 formula units, in the lowest arrangement found, stress-free: M changes", "anatase TiO₂ with n times 3 B for Ti and 1 interstitial B, in the lowest arrangement found, stress-free: the share changes"], "method": "Plane-wave PAW DFT in VASP 6.6.1 (a patched build, r10), at 0 K and without spin, in a neutral periodic cell, Ti₁₃B₄O₃₂. It has a cutoff of 600 eV, mostly the GW potentials, a correction for Pulay stress, and 4 k-points, moved a quarter of a step off Γ. The learned potential PET-MAD relaxed all 103 distinct arrangements of the added and missing atoms. It then searched for distortions from 222 shaken starts, and PBEsol relaxed its lowest 5 minima and went on from the lowest. The arrangements had two searches, of which the second and longer favoured symmetric ones, and replaced the first only if PBEsol put it 3 meV per formula unit lower. As the cell repeats, its added B atoms form endless rows of sites under 4 Å apart. Each functional relaxed the atoms and the lattice itself, and went on downhill wherever a vibration at Γ was unstable, alone or with a strain, whose stiffness was taken from the learned potential. So only distortions with this cell's period were tried. Force constants are by central differences: along all 144 directions in PBEsol, and along the soft and polar ones (25 in r²SCAN+rVV10 and 34 in the LDA) in the others, with PBEsol's between the rest. Optical permittivities and Born charges are by perturbation theory, which VASP doesn't have for meta-GGAs. So each permittivity that is labelled r²SCAN+rVV10 has that functional's structure and forces, but PBEsol's optical part and Born charges on that structure. For fields of 1 MV/cm, the atoms are relaxed at fixed strain under the field's forces on their zero-field Born charges, with the symmetry that the field leaves. Gaps are on a finer mesh through Γ. A hybrid's is for the r²SCAN+rVV10 structure, as PBEsol's gap there plus the hybrid's change from it on a coarse mesh. The dielectric-dependent hybrid is PBE0 with its share of exact exchange set to 1 over PBEsol's mean optical permittivity there.", "definitions": "Permittivities are relative and at fixed strain, for one domain with classical ions at 0 K, and have no part from moving walls, hopping defects or carriers. a, b and c are the conventional axes of the ideal anatase structure, as this cell deforms them. Where it shears them, values along a, b and c are along the three perpendicular directions that lie nearest to them. A mean is a third of the trace. A numerical range is for every force constant being 0.1 eV/Å² stiffer or softer, and a permittivity is given as over a value where a direction that carries a dipole is too flat to resolve. The permittivity between two fields is the change in electric displacement over the change in field, each applied to the relaxed cell. An axis's soft mode is the lowest transverse vibration that gives at least a tenth of the ions' permittivity along it, or else the one that gives most. Where several give about a tenth, a slight change in the forces can change which that is. A negative frequency is an imaginary one. A polar distortion is one that allows a polarisation which the ions on their ideal sites wouldn't, and may be only a dopant's off-centring. Shifts are from the nearest ideal sites, less the anions' mean shift. Their polarisation has no part from the electrons, and includes that of the atoms that move around a dopant or vacancy, which isn't ferroelectricity. Space groups hold within 0.012 Å, and coordinations are Hoppe's effective ones. A cell's framework is the bonds of the cations on Ti's sites, up to 1.3 times each one's mean length. The cell counts as its phase while it keeps most of the ideal framework's bonds, gains few others, and keeps roughly its shape, so it may be tilted, distorted, or rebuilt around a dopant.", "known_errors": ["Against measurements, where the first method is judged by marks that were set beforehand. In these checks alone, a cell with any polar distortion counts as having a 1/ε of 0, since none of the measured crystals is ferroelectric.", "1/ε of rutile, anatase, SnO₂ and GeO₂ at room temperature, in r²SCAN+rVV10, PBEsol and the LDA: 7 values are off by a mean 27%, 31% and 21%, or with signs −23%, −31% and −19% (mark 20%). That misses.", "1/ε of rutile, titanates and BaZrO₃ under 50 K, in r²SCAN+rVV10, PBEsol and the LDA: 6 values are off by a mean 32%, 49% and 31%, or with signs −27%, −49% and −2.7% (mark 20%). That misses.", "1/ε between undoped oxides or their axes, in r²SCAN+rVV10, PBEsol and the LDA: 20 changes are off by 23%, 24% and 26% of their mean size (mark 50%); the sign is right in 20, 20 and 20 of 20 (mark 80%). That passes. Scored again afterwards, with each polar cell's own permittivity: 20 changes are off by 24%, 26% and 26% of their mean size; the sign is right in 20, 19 and 20 of 20.", "1/ε with doping or alloying, in rutile, perovskites and MgO, where Al in rutile has only a sign, in r²SCAN+rVV10, PBEsol and the LDA: 7 changes are off by 132%, 122% and 136% of their mean size (mark 50%); the sign is right in 8, 5 and 7 of 10 (mark 80%). That misses. Scored again afterwards, with each polar cell's own permittivity: 7 changes are off by 62%, 72% and 63% of their mean size; the sign is right in 8, 6 and 7 of 10.", "SrTiO₃'s permittivity between ±1 MV/cm at room temperature, from a fit that is probably extrapolated, and which of two directions in rutile a field lowers more, in r²SCAN+rVV10, PBEsol and the LDA: 1 value is off by 39%, 54% and 17%, or with signs 39%, 54% and 17% (mark 30%); the sign is right in 1, 1 and 1 of 1 (mark 100%). That misses.", "Undoped oxides' soft modes at room temperature, in r²SCAN+rVV10, PBEsol and the LDA: 11 values are off by a mean 17%, 27% and 15%, or with signs −14%, −27% and −9% (mark 15%). That misses.", "Undoped oxides' lattice constants at room temperature, in r²SCAN+rVV10, PBEsol and the LDA: 12 values are off by a mean 0.2%, 0.3% and 1.2%, or with signs −0.2%, −0.3% and −1.2% (mark 0.5%). That passes.", "Undoped oxides' optical permittivity, which for the first method is PBEsol's on its structure, in r²SCAN+rVV10, PBEsol and the LDA: 7 values are off by a mean 15%, 16% and 15%, or with signs 15%, 16% and 15% (mark 10%). That misses.", "Undoped oxides' gaps, mostly optical ones, in HSE06, the dielectric-dependent hybrid, r²SCAN+rVV10, PBEsol and the LDA: 18 values are off by a mean 8%, 6%, 29%, 42% and 40%, or with signs −2.6%, 3.0%, −29%, −42% and −40% (mark 10%); 11 changes are off by 38%, 20%, 38%, 48% and 43% of their mean size (mark 50%); the sign is right in 10, 11, 10, 9 and 10 of 11 (mark 80%). That passes.", "A ferroelectric cell's permittivity is that of one frozen domain. So a dopant or strain that makes it more polar can lower it here, and yet raise it at room temperature, by bringing the Curie point nearer. No such permittivity has a check against measurements.", "A finer k-mesh moved a soft mode's force constant by up to 0.1 eV/Å² in rutile, anatase and SrTiO₃, which is about 3% of a permittivity of 100, and 30% of one of 1,000. Equivalent axes can differ by as much. Four cases were repeated whole on finer meshes, which moved their gaps by under 1%.", "In the first 63 repeats in Quantum ESPRESSO, with other potentials, PBEsol's 1/ε differed by a median 3%. Soft crystals differed more: KTaO₃'s permittivity was about 330 here and 2,500 there, and BaO's 109 and 75.", "A doped cell is one arrangement, and not an average over them. So the arrangement, and the cell's shape, can decide the sign of a change, and of a trend with the share.", "The learned potential slightly favours polar forms. Of the first 135 cells that were searched again from another seed, two ended lower, by 1 and 4 meV per formula unit. "], "static_permittivity_along_a_b_c": {"r²SCAN+rVV10": [27.3, 33.8, 21.0], "PBEsol": [29.5, 35.7, 22.0], "LDA": [26.1, 31.5, 20.4]}, "mean_static_permittivity": {"r²SCAN+rVV10": 27.4, "PBEsol": 29.1, "LDA": 26.0}, "optical_permittivity_along_a_b_c": {"PBEsol on the r²SCAN+rVV10 structure": [5.39, 5.73, 5.55], "PBEsol": [5.37, 5.69, 5.55], "LDA": [5.43, 5.77, 5.58]}, "along b (the most polarisable axis in PBEsol)": {"static_permittivity's_numerical_range": {"r²SCAN+rVV10": [33.4, 34.3], "PBEsol": [35.2, 36.2], "LDA": [31.1, 31.8]}, "permittivity_between_fields_of_±1_MV_per_cm": {"r²SCAN+rVV10": 33.9, "PBEsol": 35.6, "LDA": 31.4}, "polarisation_gained_in_each_field_uC_per_cm2": {"r²SCAN+rVV10": [2.87, 2.96], "PBEsol": [3.02, 3.11], "LDA": [2.67, 2.72]}, "energy_stored_in_each_field_J_per_cm3": {"r²SCAN+rVV10": [1.42, 1.49], "PBEsol": [1.5, 1.56], "LDA": [1.33, 1.36]}}, "soft_mode_along_a_b_c_per_cm": {"r²SCAN+rVV10": [290, 311, 359], "PBEsol": [277, 269, 347], "LDA": [438, 307, 360]}, "its_share_of_the_ions'_permittivity": {"r²SCAN+rVV10": [0.05, 0.1, 0.17], "PBEsol": [0.07, 0.08, 0.16], "LDA": [0.09, 0.09, 0.12]}, "the_cell's_lowest_and_highest_optical_vibration_per_cm": {"PBEsol": [87, 1388]}, "gap_eV": {"r²SCAN+rVV10": 3.1, "PBEsol": 2.72, "LDA": 2.7, "HSE06": 4.31, "dielectric-dependent hybrid": 4.39}, "dielectric-dependent_hybrid's_share_of_exact_exchange": 0.18, "space_group": {"r²SCAN+rVV10": "P1, with a polar distortion", "PBEsol": "P1, with a polar distortion", "LDA": "P1, with a polar distortion"}, "a_b_c_A": {"r²SCAN+rVV10": [3.817, 3.801, 9.288], "PBEsol": [3.82, 3.801, 9.327], "LDA": [3.784, 3.769, 9.223]}, "angles_deg": {"r²SCAN+rVV10": [89.0, 91.6, 90.9], "PBEsol": [88.9, 91.6, 90.9], "LDA": [88.9, 91.5, 90.9]}, "volume_per_formula_unit_A3": {"r²SCAN+rVV10": 33.66, "PBEsol": 33.84, "LDA": 32.86}, "mean_polar_shift_of_Ti_along_a_b_c_A": {"r²SCAN+rVV10": [0.033, 0.016, 0.005], "PBEsol": [0.036, 0.015, 0.003], "LDA": [0.035, 0.013, 0.003]}, "polarisation_of_the_ions'_shifts_by_formal_charges_uC_per_cm2": {"r²SCAN+rVV10": 12.2, "PBEsol": 12.1, "LDA": 12.3}, "what_explains_them_in_r²SCAN+rVV10": {"by_element": {"Ti": {"mean_bond_A": 1.928, "shortest_bond_A": 1.762, "coordination": 5.4, "largest_shift_A": 0.51, "mean_PBEsol_born_charge_along_a_b_c_e": [5.44, 5.8, 5.49]}, "B": {"mean_bond_A": 1.397, "shortest_bond_A": 1.336, "coordination": 3.2, "largest_shift_A": 1.11, "mean_PBEsol_born_charge_along_a_b_c_e": [2.48, 3.04, 2.91]}, "O": {"largest_shift_A": 0.89, "mean_PBEsol_born_charge_along_a_b_c_e": [-2.52, -2.74, -2.6]}}, "framework's_bonds": {"ideal": 96, "lost": 10, "new": 0}, "valence_edge": {"over_the_mean_potential_at_the_oxygen_cores_eV": 122.42, "elements'_shares": {"O": 0.96}}, "conduction_edge": {"over_the_mean_potential_at_the_oxygen_cores_eV": 125.52, "elements'_shares": {"Ti": 0.93, "O": 0.07}}}, "changes": {"from": "anatase TiO₂, stress-free", "1000 over the mean static permittivity": {"r²SCAN+rVV10": 15.5, "PBEsol": 15.1, "LDA": 16.1, "methods_agree_on_the_sign": "yes"}, "the permittivity between fields of ±1 MV/cm along the most polarisable axis": {"r²SCAN+rVV10": -23.4, "PBEsol": -27.0, "LDA": -21.7, "methods_agree_on_the_sign": "yes"}, "the gap, in eV": {"r²SCAN+rVV10": 0.55, "PBEsol": 0.58, "LDA": 0.59, "HSE06": 0.62, "dielectric-dependent hybrid": 0.89, "methods_agree_on_the_sign": "yes"}}, "r²SCAN+rVV10_structure": {"cell_A": [[7.634, -0.059, -0.105], [-0.059, 7.601, 0.068], [-0.131, 0.085, 9.286]], "fractional_positions": {"Ti": "0.0112 0.9950 0.9990; 0.2568 0.2658 0.5160; 0.9806 0.2423 0.2584; 0.2628 0.0016 0.7569; 0.9877 0.7548 0.2418; 0.5117 0.9969 0.0054; 0.7443 0.2478 0.5077; 0.4981 0.2624 0.2397; 0.7557 0.9877 0.7542; 0.4862 0.5133 0.9823; 0.7449 0.7436 0.5033; 0.4933 0.7463 0.2596; 0.8155 0.4891 0.7610", "B": "0.0869 0.4002 0.9687; 0.1482 0.8375 0.5412; 0.2927 0.5914 0.6810; 0.1904 0.4989 0.2060", "O": "0.0334 0.0071 0.2172; 0.2783 0.2271 0.7109; 0.0044 0.2458 0.4607; 0.2569 0.9920 0.9615; 0.2304 0.9956 0.5296; 0.0116 0.2580 0.0373; 0.2513 0.3301 0.2778; 0.0033 0.0030 0.7908; 0.0024 0.4971 0.2318; 0.2076 0.7549 0.6739; 0.0158 0.7719 0.4608; 0.2202 0.4882 0.0455; 0.2659 0.4966 0.5598; 0.9772 0.7664 0.0454; 0.2522 0.6694 0.2535; 0.0373 0.4560 0.8331; 0.4807 0.9943 0.2142; 0.7497 0.2457 0.7127; 0.4977 0.2440 0.4566; 0.7536 0.0166 0.9648; 0.7507 0.9964 0.5455; 0.4848 0.2497 0.0355; 0.7463 0.2342 0.2870; 0.5051 0.9681 0.7898; 0.5330 0.4987 0.2030; 0.7775 0.7384 0.7161; 0.5141 0.7417 0.4589; 0.7090 0.4865 0.9270; 0.7717 0.4947 0.5421; 0.5081 0.7505 0.0390; 0.7560 0.7545 0.2901; 0.3968 0.5521 0.7960"}}, "run_times": ["a search with the learned potential PET-MAD (49 atoms): 671 s on 16 vCPUs (AMD EPYC).", "a search with the learned potential PET-MAD (49 atoms): 658 s on 32 vCPUs (AMD EPYC).", "PBEsol relaxation in VASP, 6 runs (49 atoms): 187 to 347 s each on 32 vCPUs (AMD EPYC).", "PBEsol forces on displaced atoms in VASP, 12 runs (49 atoms): 1,221 to 2,150 s each on 32 vCPUs (AMD EPYC, Intel Xeon).", "r²SCAN+rVV10 relaxation in VASP (49 atoms): 1,525 s on 32 vCPUs (AMD EPYC).", "PBEsol permittivity and Born charges by perturbation theory in VASP, 2 runs (49 atoms): 1,537 to 1,802 s each on 32 vCPUs (AMD EPYC, Intel Xeon).", "r²SCAN+rVV10 forces on displaced atoms in VASP, 7 runs (49 atoms): 1,132 to 1,796 s each on 32 vCPUs (AMD EPYC, Intel Xeon).", "r²SCAN+rVV10 relaxation under constant forces in VASP, 2 runs (49 atoms): 1,006 to 1,278 s each on 32 vCPUs (AMD EPYC, Intel Xeon).", "r²SCAN+rVV10 levels on a fine mesh in VASP (49 atoms): 981 s on 32 vCPUs (Intel Xeon).", "PBEsol relaxation under constant forces in VASP, 2 runs (49 atoms): 256 to 356 s each on 32 vCPUs (AMD EPYC).", "PBEsol levels on a fine mesh in VASP, 2 runs (49 atoms): 677 to 835 s each on 32 vCPUs (AMD EPYC).", "LDA relaxation in VASP (49 atoms): 255 s on 32 vCPUs (AMD EPYC).", "LDA forces on displaced atoms in VASP, 8 runs (49 atoms): 218 to 1,436 s each on 32 vCPUs (AMD EPYC, Intel Xeon).", "LDA permittivity and Born charges by perturbation theory in VASP (49 atoms): 953 s on 32 vCPUs (AMD EPYC).", "LDA relaxation under constant forces in VASP, 2 runs (49 atoms): 225 to 249 s each on 32 vCPUs (AMD EPYC).", "LDA levels on a fine mesh in VASP (49 atoms): 531 s on 32 vCPUs (AMD EPYC).", "HSE06 single point in VASP (49 atoms): 1,866 s on 32 vCPUs (AMD EPYC).", "dielectric-dependent hybrid single point in VASP (49 atoms): 1,126 s on 32 vCPUs (AMD EPYC)."]}